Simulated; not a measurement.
{"title": "The residual resistivity of Ir (fcc) with B between the sites, 5.8 for each 100 of all its sites", "composition, at.%": {"Ir": 94.5, "B": 5.5}, "the perfect crystal": "Ir (fcc), Fm-3m (225)", "series": ["The residual resistivity of Ir (fcc) with B between the sites", "The residual resistivity of Ir (fcc) with defects, about 6 for each 100 of all the crystal's sites", "The residual resistivity of conductors with B between the sites, about 6 for each 100 of all the crystal's sites"], "method": "The Kubo–Greenwood formula, summed by our own script on the levels and velocities of plane-wave PAW DFT in VASP 6.6.1, in r²SCAN, PBEsol and LDA, all on structures that PBEsol relaxed at 520 eV on 2×2×2 k-points. Each method has one self-consistent run on each cell, on 8 other inequivalent k-points, at 400 eV, with a Gaussian smearing of 0.1 eV and the PBE PAW datasets B and Ir. The runs have no spin, and no moments were tried. A periodic cell conducts perfectly by itself, so each one's conductivity, as a mean over directions, was summed with an added scattering rate η of 0.1 to 0.5 eV (a Lorentzian's half width), and fitted to 1/(ρ + aη) + cη. The result is the cells' mean ρ, and the extrapolation is our own. The atoms are at rest, so it leaves out phonons, as well as grain boundaries, surfaces, spin–orbit coupling and localisation beyond the cell.", "structures found by": "Three supercells of different shapes each had 208 Ir sites. In each, 12 B atoms were put at random, but at least 2.45 Å apart, on images of one place. That place is the lowest that the learned potential PET-MAD found for a lone one, by relaxing it from 3 holes and points between neighbours. Each cell was shaken and relaxed on PET-MAD, and PBEsol then relaxed its atoms and its cell. The disorder is frozen in, and wasn't annealed. We didn't calculate whether the crystal would hold so much, or would hold it in this form, so a real film may instead have other defects, clusters or a second phase.", "our tests": "We compared about 680 of our results with about 3 defects for each 100 sites, in PBEsol, with the dilute limit by another method and program, which they needn't match exactly. In hosts with ample carriers, about 530 defects with no spin gave a median of 0.99 times that limit, with four fifths between 0.78 and 1.22 times, and all between 0.3 and 2.5. Another 70 weak scatterers, whose limit is under 5 µΩ·cm, gave 0.8 to 2.3 times, and 34 that were run with spin 0.2 to 1.9. In semimetals and other hosts with few carriers, 46 gave 0.1 to 3.3 times. That leaves out the cases that we call unresolved and ten whose guests lay in another place, and no larger amount was compared. The functionals share these errors, so their spread is no bound on them.", "lab check": "This method narrowly passed its lab check on crystals. r²SCAN (or PBEsol, for three with moments) was off by a factor of 1.32 on average, where our limit for passing is 1.35, against the measured residual resistivities of 21 crystals with 2 to 26% of vacancies or solutes. It gave 0.6 to 1.3 times the measured value, but 3.5 times for one nitride whose perfect crystal is unstable. It put in the right order all ten pairs that differ only in amount, and whose measured values differ by over 20%. None had interstitials or exchanged atoms, and none was of NiAl, TiN, Ru, Mo, Rh or Ir.", "doubts": ["Spin–orbit coupling, which these values lack, raised the resistivity of a lone defect of their sort by 18% in our other runs."], "results": {"r²SCAN": {"the residual resistivity, in µΩ·cm": 10.6, "the same from each cell alone, µΩ·cm": [10.8, 10.3, 10.6], "the same from η of 0.2 to 0.6 eV, µΩ·cm": 11.2, "the same for the perfect crystal, which should give zero, µΩ·cm": 0.1, "states at the Fermi level, per eV and atom": 0.87, "the perfect crystal's states there": 0.81}, "PBEsol": {"the residual resistivity, in µΩ·cm": 10.6, "the same from each cell alone, µΩ·cm": [10.7, 10.3, 10.9], "the same from η of 0.2 to 0.6 eV, µΩ·cm": 11.3, "the same for the perfect crystal, which should give zero, µΩ·cm": 0.1, "states at the Fermi level, per eV and atom": 0.92, "the perfect crystal's states there": 0.84}, "LDA": {"the residual resistivity, in µΩ·cm": 10.5, "the same from each cell alone, µΩ·cm": [10.6, 10.2, 10.8], "the same from η of 0.2 to 0.6 eV, µΩ·cm": 11.2, "the same for the perfect crystal, which should give zero, µΩ·cm": 0.1, "states at the Fermi level, per eV and atom": 0.92, "the perfect crystal's states there": 0.84}}, "the methods' range, as % of their mean": 1, "the resistivity over the number of defects for each 100 of all the sites, µΩ·cm": {"r²SCAN": 1.8, "PBEsol": 1.8, "LDA": 1.8}, "each element's rough share of the states at the Fermi level within the atoms' spheres, in r²SCAN, %": {"Ir": 100, "B": 0}, "the relaxed cells, in PBEsol": {"density, g/cm³": 21.9, "the perfect crystal's density, g/cm³": 22.6, "swelling over the perfect crystal with as many sites, % by volume (unsure by 0.5 points or more)": 3.5, "a guest's mean number of host atoms within 1.25 times its distance from the second nearest": {"Ir": 6.0}, "the largest principal strain of any cell against the perfect crystal, at equal volumes, % (unsure by up to 2 points)": 0.1, "rms move of the atoms from their sites, Å": 0.08, "shortest and typical distance from an atom of the first element to the nearest of the second, Å": {"B–B": [2.67, 2.82], "B–Ir": [2.0, 2.05], "Ir–Ir": [2.57, 2.65]}}, "the first cell": {"vectors, Å": [[3.892, -9.685, 9.688], [3.877, -7.771, -11.642], [13.57, 5.806, 0.016]], "atoms, Å": [["B", 11.66, -3.9, 1.97], ["B", 13.58, -5.85, -9.67], ["B", 11.64, -7.77, -5.82], ["B", 17.47, -7.76, -3.87], ["B", 9.7, -11.63, 0.01], ["B", 11.63, -1.94, -0.02], ["B", 7.76, -9.7, -7.75], ["B", 5.83, -9.72, 1.9], ["B", 9.7, -5.82, 1.92], ["B", 5.8, -1.95, -1.95], ["B", 9.69, 3.89, -0.01], ["B", 17.44, -3.89, 3.9], ["Ir", 17.46, -3.87, -9.68], ["Ir", 17.47, -5.81, -7.74], ["Ir", 17.47, -7.76, -5.93], ["Ir", 15.5, -11.64, -3.89], ["Ir", 17.46, -9.84, -3.88], ["Ir", 19.53, -7.78, -3.87], ["Ir", 15.39, -13.57, -1.95], ["Ir", 17.46, -11.51, -1.91], ["Ir", 19.43, -9.72, -1.91], ["Ir", 11.49, -5.81, -9.7], ["Ir", 13.57, -3.77, -9.56], ["Ir", 15.54, -1.93, -9.65], ["Ir", 9.81, -9.73, -7.76], ["Ir", 11.61, -7.76, -7.88], ["Ir", 13.59, -5.8, -7.62], ["Ir", 15.54, -3.85, -7.72], ["Ir", 9.7, -11.67, -5.8], ["Ir", 11.65, -9.85, -5.79], ["Ir", 13.71, -7.77, -5.81], ["Ir", 15.53, -5.79, -5.81], ["Ir", 17.45, -3.87, -5.8], ["Ir", 9.71, -13.6, -3.87], ["Ir", 11.66, -11.66, -3.86], ["Ir", 13.6, -9.74, -3.86], ["Ir", 15.4, -7.77, -3.85], ["Ir", 17.45, -5.69, -3.87], ["Ir", 9.71, -15.52, -1.95], ["Ir", 11.65, -13.58, -1.96], ["Ir", 13.58, -11.64, -1.94], ["Ir", 15.5, -9.72, -1.91], ["Ir", 17.46, -7.79, -1.81], ["Ir", 15.5, -11.62, 0.03], ["Ir", 17.47, -9.72, 0.04], ["Ir", 19.4, -7.8, 0.01], ["Ir", 5.79, -7.75, -9.71], ["Ir", 7.75, -5.82, -9.71], ["Ir", 9.68, -3.88, -9.68], ["Ir", 5.7, -9.69, -7.76], ["Ir", 7.74, -7.63, -7.77], ["Ir", 9.68, -5.8, -7.76], ["Ir", 11.61, -3.86, -7.74], ["Ir", 13.59, -1.91, -7.7], ["Ir", 15.51, -0.02, -7.73], ["Ir", 5.83, -11.63, -5.83], ["Ir", 7.75, -9.71, -5.68], ["Ir", 9.57, -7.75, -5.81], ["Ir", 11.62, -5.69, -5.81], ["Ir", 13.58, -3.86, -5.8], ["Ir", 15.51, -1.94, -5.8], ["Ir", 7.76, -11.65, -3.88], ["Ir", 9.7, -9.71, -3.87], ["Ir", 11.65, -7.78, -3.76], ["Ir", 13.58, -5.8, -3.87], ["Ir", 15.5, -3.87, -3.88], ["Ir", 7.76, -13.6, -1.95], ["Ir", 9.71, -11.64, -2.06], ["Ir", 11.66, -9.72, -1.95], ["Ir", 13.6, -7.78, -1.93], ["Ir", 15.51, -5.82, -1.93], ["Ir", 17.43, -3.88, -1.94], ["Ir", 7.76, -15.51, 0.0], ["Ir", 9.71, -13.7, -0.01], ["Ir", 11.77, -11.63, 0.01], ["Ir", 13.6, -9.7, 0.01], ["Ir", 15.52, -7.79, 0.01], ["Ir", 17.43, -5.85, -0.02], ["Ir", 13.58, -11.63, 1.95], ["Ir", 15.53, -9.72, 1.95], ["Ir", 17.44, -7.79, 1.93], ["Ir", 3.88, -7.74, -7.75], ["Ir", 5.79, -5.82, -7.75], ["Ir", 7.76, -3.9, -7.74], ["Ir", 5.81, -7.75, -5.81], ["Ir", 7.74, -5.82, -5.82], ["Ir", 9.68, -3.88, -5.82], ["Ir", 11.64, -1.95, -5.81], ["Ir", 13.58, -0.02, -5.8], ["Ir", 5.81, -9.69, -3.88], ["Ir", 7.74, -7.75, -3.88], ["Ir", 9.68, -5.82, -3.88], ["Ir", 11.63, -3.89, -3.89], ["Ir", 13.59, -1.94, -3.88], ["Ir", 15.51, -0.02, -3.87], ["Ir", 5.82, -11.64, -1.96], ["Ir", 7.75, -9.69, -1.97], ["Ir", 9.68, -7.78, -1.98], ["Ir", 11.64, -5.85, -1.99], ["Ir", 13.59, -3.9, -1.97], ["Ir", 15.51, -1.95, -1.96], ["Ir", 7.64, -11.65, -0.02], ["Ir", 9.71, -9.57, -0.03], ["Ir", 11.68, -7.79, -0.04], ["Ir", 13.61, -5.87, -0.04], ["Ir", 15.5, -3.9, -0.06], ["Ir", 7.77, -13.6, 1.95], ["Ir", 9.72, -11.66, 2.07], ["Ir", 11.68, -9.7, 1.95], ["Ir", 13.63, -7.82, 1.94], ["Ir", 15.5, -5.88, 1.91], ["Ir", 17.33, -3.9, 1.82], ["Ir", 13.6, -9.71, 3.87], ["Ir", 15.52, -7.79, 3.87], ["Ir", 17.45, -5.97, 3.88], ["Ir", 3.88, -5.84, -5.82], ["Ir", 5.81, -3.92, -5.82], ["Ir", 7.79, -1.96, -5.82], ["Ir", 3.88, -7.76, -3.89], ["Ir", 5.8, -5.84, -3.9], ["Ir", 7.76, -3.91, -3.91], ["Ir", 9.69, -1.96, -3.91], ["Ir", 11.64, -0.01, -3.89], ["Ir", 13.58, 1.91, -3.86], ["Ir", 5.8, -7.74, -1.96], ["Ir", 7.73, -5.84, -1.97], ["Ir", 9.67, -3.91, -1.99], ["Ir", 11.64, -1.95, -2.09], ["Ir", 13.61, 0.0, -1.96], ["Ir", 5.8, -9.69, -0.17], ["Ir", 7.74, -7.77, -0.04], ["Ir", 9.67, -5.85, -0.16], ["Ir", 11.65, -4.01, -0.12], ["Ir", 13.71, -1.94, -0.01], ["Ir", 15.52, 0.01, 0.0], ["Ir", 5.82, -11.79, 1.93], ["Ir", 7.89, -9.71, 1.95], ["Ir", 9.73, -7.87, 1.95], ["Ir", 11.78, -5.97, 1.94], ["Ir", 13.72, -3.9, 1.92], ["Ir", 15.51, -1.9, 1.94], ["Ir", 7.77, -11.68, 3.89], ["Ir", 9.72, -9.68, 3.9], ["Ir", 11.68, -7.79, 3.91], ["Ir", 13.61, -5.87, 3.91], ["Ir", 15.4, -3.89, 3.9], ["Ir", 13.6, -7.78, 5.8], ["Ir", 15.54, -5.85, 5.83], ["Ir", 17.47, -3.89, 5.97], ["Ir", 15.52, 1.89, -5.79], ["Ir", 3.86, -3.91, -3.89], ["Ir", 5.82, -1.97, -4.01], ["Ir", 7.77, -0.01, -3.9], ["Ir", 3.86, -5.83, -1.96], ["Ir", 5.8, -4.02, -1.96], ["Ir", 7.86, -1.96, -1.99], ["Ir", 9.7, -0.02, -2.0], ["Ir", 11.67, 1.91, -1.97], ["Ir", 13.58, 3.85, -1.93], ["Ir", 3.85, -7.74, -0.04], ["Ir", 5.8, -5.83, -0.03], ["Ir", 7.73, -3.89, -0.04], ["Ir", 9.55, -1.94, -0.03], ["Ir", 11.68, 0.11, -0.02], ["Ir", 13.61, 1.94, 0.0], ["Ir", 5.8, -7.64, 1.92], ["Ir", 7.64, -5.81, 1.93], ["Ir", 9.58, -3.76, 1.95], ["Ir", 11.67, -1.83, 2.07], ["Ir", 13.61, 0.02, 1.97], ["Ir", 5.94, -9.71, 3.99], ["Ir", 7.77, -7.74, 3.92], ["Ir", 9.71, -5.82, 4.0], ["Ir", 11.66, -3.88, 4.03], ["Ir", 13.62, -1.92, 3.91], ["Ir", 15.52, 0.01, 3.89], ["Ir", 5.84, -11.67, 5.82], ["Ir", 7.79, -9.68, 5.84], ["Ir", 9.71, -7.77, 5.82], ["Ir", 11.64, -5.84, 5.83], ["Ir", 13.6, -3.88, 5.83], ["Ir", 15.53, -1.94, 5.84], ["Ir", 11.63, -7.77, 7.73], ["Ir", 13.59, -5.82, 7.62], ["Ir", 15.54, -3.88, 7.76], ["Ir", 1.94, -3.9, -1.94], ["Ir", 3.74, -1.95, -1.93], ["Ir", 5.8, 0.12, -1.93], ["Ir", 3.85, -3.9, 0.0], ["Ir", 5.8, -1.94, 0.11], ["Ir", 7.73, 0.01, -0.02], ["Ir", 9.69, 1.82, -0.12], ["Ir", 11.77, 3.88, 0.01], ["Ir", 3.86, -5.8, 1.9], ["Ir", 5.82, -3.89, 1.92], ["Ir", 7.71, -1.92, 1.93], ["Ir", 9.69, -0.13, 1.96], ["Ir", 11.78, 1.95, 1.97], ["Ir", 3.89, -7.62, 3.88], ["Ir", 5.85, -5.82, 3.9], ["Ir", 7.74, -3.89, 3.91], ["Ir", 9.69, -1.93, 3.93], ["Ir", 11.66, 0.03, 3.92], ["Ir", 5.85, -7.73, 5.85], ["Ir", 7.76, -5.82, 5.84], ["Ir", 9.71, -3.89, 5.85], ["Ir", 11.64, -1.95, 5.83], ["Ir", 5.84, -9.67, 7.77], ["Ir", 7.75, -7.74, 7.76], ["Ir", 9.7, -5.82, 7.75], ["Ir", 1.92, -1.93, 0.01], ["Ir", 3.85, 0.03, 0.01], ["Ir", 5.79, 1.94, 0.0], ["Ir", 1.93, -3.88, 1.92], ["Ir", 3.85, -1.93, 1.82], ["Ir", 5.79, 0.03, 1.93], ["Ir", 3.89, -4.0, 3.88], ["Ir", 3.9, -5.81, 5.83], ["Ir", 3.9, -7.75, 7.77], ["Ir", 7.78, -17.44, -1.95]]}, "run_times": ["relaxations with the learned potential PET-MAD, and not DFT, 5 runs (59 to 220 atoms): 31 to 44 s each on 4 vCPUs (AMD EPYC).", "PBEsol relaxation, in VASP, 4 runs (208 to 220 atoms): 2,159 to 9,608 s each on 32 vCPUs (AMD EPYC, Intel Xeon).", "r²SCAN single point with optical matrix elements, in VASP, 6 runs (208 to 220 atoms): 3,847 to 6,617 s each on 32 vCPUs (AMD EPYC, Intel Xeon).", "PBEsol single point with optical matrix elements, in VASP, 6 runs (208 to 220 atoms): 3,660 to 6,518 s each on 32 vCPUs (AMD EPYC).", "LDA single point with optical matrix elements, in VASP, 6 runs (208 to 220 atoms): 3,058 to 7,571 s each on 32 vCPUs (AMD EPYC, Intel Xeon)."]}